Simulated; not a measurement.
{"material": "amorphous Al₉₅Zr₅ oxide", "family": "amorphous high-κ oxides", "design": {"base": "Al", "second": "Zr", "second_percent": 5, "third": null, "third_percent": 0, "fourth": null, "fourth_percent": 0, "nitrogen": 0}, "nominal_atomic_percent": {"Al": 37.62, "O": 60.4, "Zr": 1.98}, "method": "One cell of this glass, which learned potentials quenched from the melt and DFT then relaxed. One cell's values scatter about the glass's. Springs kept the hot anions from pairing. So fast a quench leaves more disorder than a real glass has, and the composition may really crystallise or unmix. VASP then calculated the cells in r²SCAN+rVV10 at one k-point, without spin. A cell counts as relaxed if no force is over 0.15 eV/Å. A learned potential proposes how the ions follow a strain or a field, and directions in which it slides are pinned. That can leave one cell's modulus a fifth too high. The moduli are Voigt's averages, an upper bound. Neighbours are counted within 1.32 times the cation's usual distance to its three nearest anions, and their means are over the cations. The mean bond length averages each kind of bond's median. The formation energy is from the elements' crystals and molecules, whose runs had their own cutoff and k-meshes, with no correction. The electrons' responses are plain r²SCAN's. The spectrum is of independent electrons on a finer mesh, with the empty bands raised by HSE06's shift. Tauc's line is fitted where α is 30,000 to 100,000 per cm, and no gap is given where it ends well below the cells' lowest transitions. The index is at 633 nm, from ε∞ in a finite field, with that spectrum's dispersion.", "check_against_measurements": {"summary": "Against measurements on dense films and bulk glasses of oxides and oxynitrides, this method's mean error, and its root-mean-square error in a change, were: density 1% low and 5% (45 cases); Young's modulus 18% low and 21% (29 cases); index 1% high and 3% (34 cases); dielectric constant κ 3% low and 37% (76 cases); Tauc gap 13% low and 23% (31 cases, and 1 with no value). Over amorphous materials of all sorts, they were 1% high and 2% for 50 bond lengths, and 1% high and 13% for 53 coordination numbers. No formation energy or thermal conductivity was compared.", "properties": {"density": {"bar": "met", "least_change_taken_as_resolved": "12%"}, "Young's modulus": {"bar": "missed, with an error in a change of 21% (23% among films), against a bar of 11% and 64% for predicting no change", "least_change_taken_as_resolved": "26%"}, "refractive index": {"bar": "missed, with an error in a change of 4.1% among films, against a bar of 3.5% and 19% for predicting no change", "least_change_taken_as_resolved": "7%"}, "dielectric constant κ": {"bar": "missed, with an error in a change of 37% (45% among films), against a bar of 15% and 90% for predicting no change", "least_change_taken_as_resolved": "57%"}, "Tauc gap": {"bar": "missed, with an error in a change of 23%, against a bar of 9% and 39% for predicting no change", "least_change_taken_as_resolved": "26%"}, "mean bond length": {"bar": "missed, with an error in a change of 2.7% among films, against a bar of 2% and 22% for predicting no change", "least_change_taken_as_resolved": "4%"}, "mean coordination number": {"bar": "missed, with an error in a change of 13% (15% among films), against a bar of 10% and 69% for predicting no change", "least_change_taken_as_resolved": "17%"}}}, "atoms_in_the_cell": {"Al": 38, "O": 61, "Zr": 2}, "density_g_per_cm3": 3.364, "youngs_modulus_gpa": 172.72, "mean_coordination": 4.775, "mean_bond_length_angstrom": 1.84, "formation_energy_ev_per_atom": -3.257, "static_dielectric_constant": 9.748, "refractive_index": 1.713, "tauc_gap_ev": 5.874, "bulk_modulus_gpa": 121.53, "shear_modulus_gpa": 68.37, "electronic_dielectric_constant": 2.889, "hse06_gap_between_levels_at_gamma_ev": 5.7, "failures": [], "structure_from_the_learned_potential": {"cubic_cell_side_angstrom": 10.263, "positions_angstrom": {"Al": [[10.068, 4.951, 1.222], [5.946, 2.4, 2.178], [2.403, 1.96, 8.348], [0.3, 6.396, 3.512], [1.735, 8.762, 0.001], [6.749, 8.858, 1.174], [5.544, 6.936, 3.187], [3.724, 10.126, 6.059], [6.823, 9.773, 6.447], [6.9, 4.85, 4.08], [3.509, 6.193, 1.453], [2.845, 4.865, 6.348], [7.541, 3.4, 10.066], [8.823, 2.796, 2.653], [8.511, 6.101, 8.96], [2.014, 4.8, 8.971], [1.073, 9.784, 7.031], [2.771, 0.968, 3.355], [0.033, 1.339, 4.769], [5.289, 9.906, 3.649], [4.723, 2.757, 4.939], [2.91, 7.591, 7.397], [4.328, 8.16, 9.926], [1.981, 3.92, 3.729], [6.612, 5.871, 0.701], [9.222, 8.026, 0.884], [0.279, 2.601, 10.039], [5.727, 1.481, 7.796], [4.278, 0.379, 0.826], [3.097, 3.244, 1.104], [7.179, 3.364, 6.819], [3.064, 7.675, 4.573], [4.883, 3.907, 8.98], [8.908, 7.973, 5.477], [0.515, 9.137, 3.109], [0.318, 7.191, 7.952], [9.208, 1.524, 7.78], [7.906, 10.162, 3.296]], "O": [[10.014, 3.096, 1.443], [4.002, 1.133, 4.669], [5.522, 9.526, 0.153], [9.26, 6.417, 4.725], [5.961, 4.31, 0.123], [2.077, 2.349, 10.183], [7.517, 0.697, 7.608], [1.333, 5.293, 5.276], [5.889, 6.261, 4.741], [1.408, 7.76, 3.757], [1.495, 8.637, 8.475], [0.829, 4.921, 2.77], [7.484, 2.755, 1.487], [7.267, 4.84, 5.959], [4.559, 2.123, 1.108], [3.262, 4.637, 2.188], [3.793, 7.0, 3.058], [2.386, 2.472, 2.667], [4.445, 7.71, 8.217], [6.862, 6.097, 8.447], [6.286, 0.712, 2.552], [5.802, 3.348, 3.673], [6.587, 3.051, 8.47], [1.892, 6.233, 7.926], [3.775, 10.127, 2.45], [9.74, 6.66, 1.901], [0.551, 9.029, 1.294], [2.109, 3.656, 7.616], [10.034, 0.591, 6.327], [5.186, 10.186, 7.067], [0.62, 2.971, 4.716], [2.406, 8.783, 6.136], [2.495, 0.742, 7.032], [1.253, 0.275, 3.9], [7.359, 8.095, 6.383], [8.977, 1.312, 3.564], [2.665, 7.3, 0.331], [4.267, 2.154, 8.604], [0.579, 1.355, 8.608], [3.453, 4.543, 9.937], [8.382, 5.022, 0.156], [6.81, 10.167, 4.75], [6.614, 5.694, 2.48], [4.586, 4.807, 7.412], [8.87, 2.928, 6.694], [0.627, 4.56, 9.949], [10.156, 8.317, 6.664], [8.318, 9.516, 1.591], [5.837, 2.403, 6.217], [5.051, 6.846, 0.72], [9.541, 5.734, 7.53], [7.513, 7.443, 0.472], [9.672, 7.405, 9.476], [3.157, 9.754, 10.08], [6.155, 8.516, 2.803], [9.207, 9.004, 3.997], [8.51, 4.063, 3.837], [3.539, 6.581, 5.972], [3.351, 3.809, 4.994], [4.358, 8.921, 4.8], [8.873, 2.457, 9.369]], "Zr": [[9.699, 4.552, 5.656], [5.775, 6.411, 6.809]]}}, "structure_relaxed_by_dft": {"cubic_cell_side_angstrom": 10.254, "positions_angstrom": {"Al": [[10.057, 4.948, 1.231], [5.941, 2.403, 2.177], [2.395, 1.955, 8.339], [0.306, 6.383, 3.52], [1.727, 8.752, 10.248], [6.749, 8.863, 1.164], [5.543, 6.934, 3.178], [3.718, 10.112, 6.049], [6.819, 9.758, 6.453], [6.895, 4.851, 4.074], [3.503, 6.186, 1.442], [2.842, 4.864, 6.342], [7.532, 3.399, 10.061], [8.817, 2.788, 2.65], [8.51, 6.093, 8.959], [2.012, 4.803, 8.966], [1.067, 9.773, 7.021], [2.769, 0.959, 3.352], [0.037, 1.336, 4.767], [5.285, 9.903, 3.647], [4.721, 2.754, 4.936], [2.912, 7.586, 7.38], [4.321, 8.16, 9.913], [1.986, 3.919, 3.721], [6.607, 5.874, 0.688], [9.215, 8.026, 0.883], [0.275, 2.595, 10.036], [5.718, 1.474, 7.798], [4.272, 0.388, 0.811], [3.09, 3.241, 1.108], [7.171, 3.361, 6.821], [3.058, 7.664, 4.561], [4.876, 3.903, 8.975], [8.895, 7.956, 5.469], [0.51, 9.127, 3.102], [0.319, 7.183, 7.942], [9.196, 1.514, 7.779], [7.898, 10.151, 3.3]], "O": [[10.009, 3.085, 1.444], [4.009, 1.128, 4.658], [5.518, 9.526, 0.145], [9.244, 6.402, 4.72], [5.951, 4.309, 0.127], [2.072, 2.35, 10.174], [7.509, 0.688, 7.62], [1.335, 5.301, 5.258], [5.886, 6.263, 4.735], [1.408, 7.755, 3.752], [1.497, 8.627, 8.46], [0.809, 4.903, 2.776], [7.478, 2.751, 1.485], [7.258, 4.834, 5.954], [4.558, 2.129, 1.102], [3.235, 4.639, 2.19], [3.793, 6.994, 3.048], [2.389, 2.464, 2.666], [4.444, 7.704, 8.204], [6.858, 6.077, 8.448], [6.287, 0.719, 2.557], [5.79, 3.355, 3.668], [6.577, 3.048, 8.47], [1.894, 6.224, 7.907], [3.781, 10.124, 2.439], [9.739, 6.664, 1.901], [0.555, 9.031, 1.289], [2.104, 3.654, 7.611], [10.023, 0.59, 6.322], [5.18, 10.179, 7.058], [0.626, 2.966, 4.718], [2.399, 8.774, 6.123], [2.491, 0.741, 7.02], [1.252, 0.271, 3.9], [7.352, 8.079, 6.381], [8.971, 1.308, 3.566], [2.656, 7.289, 0.319], [4.257, 2.153, 8.6], [0.576, 1.338, 8.606], [3.45, 4.542, 9.934], [8.375, 5.021, 0.168], [6.803, 10.149, 4.754], [6.618, 5.697, 2.473], [4.574, 4.805, 7.41], [8.862, 2.924, 6.694], [0.629, 4.569, 9.949], [10.144, 8.302, 6.651], [8.319, 9.513, 1.593], [5.828, 2.405, 6.221], [5.045, 6.846, 0.713], [9.536, 5.725, 7.528], [7.51, 7.445, 0.462], [9.673, 7.4, 9.471], [3.15, 9.743, 10.071], [6.153, 8.515, 2.792], [9.195, 8.987, 3.995], [8.496, 4.05, 3.834], [3.537, 6.572, 5.959], [3.348, 3.802, 4.993], [4.348, 8.913, 4.787], [8.866, 2.465, 9.359]], "Zr": [[9.693, 4.54, 5.653], [5.775, 6.405, 6.803]]}}, "run_times": ["melt and quench on the learned potential PET-MAD-S 1.6 (with VASP's single points, to correct its pressure), 6 runs (101 atoms): 2,758 to 4,601 s each on 4 vCPUs (AMD EPYC, Intel Xeon).", "r²SCAN+rVV10 relaxation in VASP, 6 runs (101 atoms): 164 to 343 s each on 16 vCPUs (AMD EPYC, Intel Xeon).", "r²SCAN response to a field in VASP, 4 runs (101 atoms): 673 to 892 s each on 16 vCPUs (AMD EPYC).", "r²SCAN+rVV10 force constants in VASP, 4 runs (101 atoms): 389 to 681 s each on 16 vCPUs (AMD EPYC, Intel Xeon).", "r²SCAN+rVV10 elastic constants in VASP, 6 runs (101 atoms): 510 to 913 s each on 16 vCPUs (AMD EPYC, Intel Xeon).", "HSE06 levels in VASP, 4 runs (101 atoms): 102 to 152 s each on 16 vCPUs (AMD EPYC, Intel Xeon).", "r²SCAN optical spectrum in VASP, 4 runs (101 atoms): 292 to 553 s each on 16 vCPUs (AMD EPYC, Intel Xeon)."]}